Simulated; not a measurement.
{"formula": "La3P2S", "space_group": "P-3m1", "property": "electric field gradients and quadrupole couplings", "method": {"name": "r²SCAN+rVV10", "program": "dft", "known_error": "In our tests on 74 crystals, 83 quadrupole couplings of various elements lay typically 10% from the measured ones, and within 25% four times in five, though small ones can be far off."}, "notes": ["The gradients are for atoms at rest. Vzz is the tensor's principal value of largest size. A coupling is the size of eQVzz/h, for the isotope's tabulated quadrupole moment Q (Stone, IAEA, INDC(NDS)-0833, 2021). A site's number counts its element's sites in the structure's order."], "caution": "Some of these results are doubtful; see the notes after them.", "structure": {"cell": {"a": 4.237, "c": 10.374}, "sites": [["La", "1a", 0, 0, 0], ["La", "2d", "1/3", "2/3", 0.3288], ["P", "2d", "1/3", "2/3", 0.8291], ["S", "1b", 0, 0, 0.5]], "relaxed_in": "r²SCAN+rVV10", "starting_structure": "a calculated one from the Open Quantum Materials Database"}, "values": {"sites": {"La1": {"Vzz_1e21_V_per_m2": -0.9, "asymmetry": 0.0, "Vzz_axis": "along c", "isotope": "139La", "quadrupole_coupling_size_MHz": 4.51, "highest_NQR_line_MHz": 0.966}, "La2": {"Vzz_1e21_V_per_m2": 1.45, "asymmetry": 0.0, "Vzz_axis": "along c", "isotope": "139La", "quadrupole_coupling_size_MHz": 7.23, "highest_NQR_line_MHz": 1.55}, "P": {"Vzz_1e21_V_per_m2": 0.49, "asymmetry": 0.0}, "S": {"Vzz_1e21_V_per_m2": -0.9, "asymmetry": 0.0, "isotope": "33S", "quadrupole_coupling_size_MHz": 1.52, "highest_NQR_line_MHz": 0.758}}}, "ground_state": {"method": "r²SCAN+rVV10", "program": "dft", "energy_above_hull_meV_per_atom": 10, "magnetic_order": "none"}, "notes_on_the_results": {"notes": ["At P and S, a coarser mesh of k-points may change the gradient by up to a quarter, or by 0.04 × 10²¹ V/m² where it is small.", "The remaining notes are on the crystal's structure and ground state.", "The crystal lies 10 meV per atom above another structure of this formula, one from Alexandria in space group Immm."]}, "run_times": {"this_property": ["r²SCAN+rVV10 single point with electric field gradients, 2 runs (6 atoms): 5 s (1,125 k-points) and 8 s (2,888 k-points) on 16 vCPUs (AMD EPYC)."]}}